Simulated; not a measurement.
{"formula": "Ba3MoO6", "space_group": "R-3", "property": "Seebeck coefficient against doping and temperature", "of": {"carriers": "electrons"}, "method": {"name": "Boltzmann equation at a constant relaxation time, on r²SCAN's bands with spin–orbit coupling", "program": "The DFT code and BoltzTraP2 26.3.1", "known_error": "In our only tests with gaps over 1 eV in r²SCAN, on three oxides and TiCoSb, whose gaps reach 2.2 eV, it fell short of all 14 measured coefficients, typically by a third."}, "notes": ["BoltzTraP2 interpolated the bands from 73 k-points that symmetry leaves distinct, and misses further points near the edges by about 3 meV.", "Each mass is that of one parabolic band with as many electrons and the same conductivity or Seebeck coefficient.", "The values without an axis are for grains of all orientations side by side.", "While one sign of carrier conducts, the coefficient depends on how the relaxation time changes with energy, and not on its length. The second set of values has scattering in proportion to the density of states, which in doped crystals missed measurements by more, nearly always falling short, and sometimes had the wrong sign.", "The highest power factor is sought among the dopings of 10¹⁷ to 10²¹ per cm³ that give the coefficient the carriers' own sign, and leave the Fermi level within 0.5 eV of the gap.", "Doping only moves the Fermi level in the static crystal's bands, which is crude at 10²¹ per cm³. Phonon drag and polarons are left out, and whether the crystal can be so doped or so heated isn't calculated.", "The remaining notes are on the crystal's structure and ground state.", "The gap in r²SCAN is typically 20 to 30% too narrow, by our tests."], "structure": {"cell": {"a": 10.305, "c": 11.999}, "sites": [["Ba", "18f", 0.0401, 0.2692, 0.2064], ["Mo", "3a", 0, 0, 0], ["Mo", "3b", 0, 0, 0.5], ["O", "18f", 0.0249, 0.1635, 0.9059], ["O", "18f", 0.0225, 0.1674, 0.4104]], "relaxed_in": "r²SCAN", "starting_structure": "a calculated one from the Alexandria database"}, "values": {"net_doping_per_cm3": [1e+18, 1e+19, 1e+20, 1e+21], "seebeck_coefficient_microvolt_per_K": {"300 K": [-629, -431, -238, -70], "600 K": [-711, -513, -316, -130], "900 K": [-760, -562, -364, -172]}, "seebeck_coefficient_with_scattering_by_density_of_states_microvolt_per_K": {"300 K": [-570, -372, -181, -16], "600 K": [-654, -456, -259, -71], "900 K": [-706, -508, -310, -116]}, "seebeck_coefficient_by_axis_microvolt_per_K": {"a": {"300 K": [-630, -432, -239, -71], "600 K": [-712, -514, -317, -130], "900 K": [-761, -562, -365, -172]}, "c": {"300 K": [-627, -429, -236, -66], "600 K": [-710, -511, -314, -129], "900 K": [-760, -562, -364, -172]}}, "conductivity_over_relaxation_time_1e18_per_ohm_m_s": {"300 K": [0.018, 0.17, 1.7, 12], "600 K": [0.011, 0.11, 1.1, 8.4], "900 K": [0.0073, 0.073, 0.71, 6.0]}, "conductivity_over_relaxation_time_by_axis_1e18_per_ohm_m_s": {"a": {"300 K": [0.019, 0.19, 1.8, 13], "600 K": [0.012, 0.12, 1.2, 9.0], "900 K": [0.0078, 0.078, 0.77, 6.4]}, "c": {"300 K": [0.015, 0.15, 1.5, 10], "600 K": [0.0096, 0.095, 0.93, 7.0], "900 K": [0.0062, 0.062, 0.61, 5.0]}}, "fermi_level_above_the_conduction_band_bottom_eV": {"300 K": [-0.13, -0.07, 0.0, 0.1], "600 K": [-0.32, -0.2, -0.08, 0.06], "900 K": [-0.54, -0.37, -0.19, 0.01]}, "conductivity_mass_in_electron_masses": {"300 K": [1.6, 1.6, 1.7, 2.3], "600 K": [2.5, 2.5, 2.6, 3.4], "900 K": [3.9, 3.9, 4.0, 4.7]}, "seebeck_mass_in_electron_masses": {"300 K": [2.9, 2.9, 2.8, 2.4], "600 K": [2.7, 2.7, 2.7, 2.5], "900 K": [2.6, 2.6, 2.6, 2.5]}, "highest_power_factor_over_relaxation_time_1e10_W_per_m_K2_s": {"300 K": 11, "600 K": 16, "900 K": 18}, "doping_at_that_power_factor_per_cm3": {"300 K": 3e+20, "600 K": 5e+20, "900 K": 8e+20}, "seebeck_coefficient_at_that_power_factor_microvolt_per_K": {"300 K": -165, "600 K": -186, "900 K": -191}, "gap_of_these_bands_eV": 2.77}, "ground_state": {"method": "r²SCAN", "program": "dft", "energy_above_hull_meV_per_atom": 60, "magnetic_order": "none"}, "notes_on_the_results": {"notes": ["The bands have a gap of 2.77 eV, against a gap of 2.78 eV without spin–orbit coupling.", "Within 0.3 eV of their bottom, the conduction bands have minima at the zone-boundary point k = (0.5, 0.5, 0) (3 valleys), at the zone-boundary point k = (0, 1, 0.5) (one valley, 0.17 eV higher), at the zone-boundary point k = (0, 1, 0.5) (one valley, 0.19 eV higher) and at the zone-boundary point k = (0, 1, 0.5) (one valley, 0.29 eV higher). Here k is in the reciprocal axes of the conventional cell. Valleys with a barrier of under 15 meV between them count as one.", "The remaining notes are on the crystal's structure and ground state.", "Another structure of this formula, one from Alexandria in space group P2_1/c, lies 37 meV per atom below the crystal."]}, "run_times": {"this_property": ["r²SCAN+SOC single point with band energies, 2 runs (20 atoms, 32 k-points): 20 s (bands at 22 k-points) and 85 s (bands at 83 k-points) on 16 vCPUs (Intel Xeon).", "BoltzTraP2, band interpolation and Boltzmann transport (20 atoms, 23 bands, 73 irreducible k-points): 10 s on 4 vCPUs (Intel Xeon).", "BoltzTraP2, band interpolation and search for valleys (20 atoms, 23 bands, 73 irreducible k-points): 3 s on 4 vCPUs (Intel Xeon).", "Together these used 29 vCPU-minutes."]}}